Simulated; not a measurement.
{"formula": "Cs2PdCl4", "space_group": "P4/mmm", "property": "lattice thermal conductivity", "of": {"temperature_K": 600}, "method": {"name": "the phonons' Boltzmann equation with three-phonon, four-phonon and isotope scattering, and wave-like tunnelling between branches, on forces from r²SCAN+rVV10", "program": "The DFT code, phono3py 4.13 and FourPhonon 1.3, with our own scripts for the force constants", "known_error": "In our tests near 300 K, some in PBEsol, crystals that were too anharmonic for this method or had imaginary modes came out at 0.3 to 4 times the measured value."}, "notes": ["Wavevectors q are in the reciprocal axes of the conventional cell.", "The remaining notes are on the crystal's structure and ground state.", "In our tests on compounds of Rh, Ir, Pd, Pt or Au with oxygen or a halogen, the gap in r²SCAN+rVV10 was typically 30 to 50% narrower than HSE06's, which may itself be too wide."], "caution": "Some of these results are doubtful; see the notes after them.", "values": {"conductivity_W_per_m_K": null}, "structure": {"cell": {"a": 7.396, "c": 4.604}, "sites": [["Cs", "2e", 0, 0.5, 0.5], ["Pd", "1a", 0, 0, 0], ["Cl", "4j", 0.2218, 0.2218, 0]], "relaxed_in": "r²SCAN+rVV10", "starting_structure": "a measured one from the Crystallography Open Database"}, "ground_state": {"method": "r²SCAN+rVV10", "program": "dft", "energy_above_hull_meV_per_atom": 8, "magnetic_order": "none"}, "notes_on_the_results": {"notes": ["The conductivity isn't settled, since in displacements as large as thermal motion's at 600 K the cubic forces are 35.0% of the harmonic ones, and we trust force constants of the lattice at rest only up to 30%. The fitted force constants give no imaginary phonon.", "Its phonons' widths are on average 14.9% of their frequencies, where we trust this perturbation theory only up to 8%. Without four-phonon scattering, whose calculated rates are unsure once they are so high, the mean width would be 9.7%. The solution itself came to 0.42 W/(m K), as a mean over directions. That and the figures below may be far off, and count as no values. In our tests, crystals that were too anharmonic mostly came out at 0.4 to 0.9 times their measured conductivities, but CuI at 4 times. The force constants were fitted to the forces in 98 randomly displaced supercells, with Born charges found by perturbation theory with r²SCAN.", "By direction, the solution came to 0.41 W/(m K) in the plane of a and b, and 0.45 along c.", "The heat capacity is 1.14 MJ/(m³ K). In displacements as large as classical thermal motion's, the cubic forces are 35% of the harmonic ones. The strongest bonds set that figure, which says little of a loosely held atom. Over all the modes, most of which carry little heat, the phonons' widths are on average 14.9% of their frequencies, and would be 9.7% without four-phonon scattering. Four-phonon collisions make 24% of the scattering of those that carry the heat.", "Half of the heat is carried by phonons below 24 cm⁻¹, and nine tenths below 54, in a spectrum that reaches 326 and whose widest gap runs from 192 to 262. Half is carried by free paths of over 5.6 nm, in modes that hold 1.6% of the heat capacity. Half is carried by phonons that are faster than 1.4 km/s, and half by those that live longer than 3.7 ps. These medians follow whichever modes still carry the heat, so more scattering can raise them.", "By frequency, in steps of 10 cm⁻¹ from zero, the shares of the heat are 10, 30, 23, 15, 9, 6 and 3%, with 4% above 70. By branch, counted from the lowest at each wavevector, the first 6 carry 36, 19, 28, 5, 5 and 3%, and the other 15 together 5%.", "These are the 8 modes with the largest shares of the heat on this mesh of 2,057 wavevectors, each with its number of equivalent wavevectors, its frequency, speed and lifetime, and their joint share: branch 3 at q = (1/11, 0, 0), ×4, 10 cm⁻¹, 2.5 km/s, 43 ps, 5.0%; branch 1 at q = (1/11, 0, 1/17), ×8, 7 cm⁻¹, 1.2 km/s, 75 ps, 3.6%; branch 3 at q = (0, 0, 1/17), ×2, 11 cm⁻¹, 2.5 km/s, 44 ps, 2.8%; branch 3 at q = (1/11, 0, 1/17), ×8, 16 cm⁻¹, 2.7 km/s, 7.7 ps, 1.9%; branch 3 at q = (1/11, 1/11, 0), ×4, 14 cm⁻¹, 2.4 km/s, 18 ps, 1.7%; branch 1 at q = (1/11, 1/11, 0), ×4, 9 cm⁻¹, 1.5 km/s, 40 ps, 1.5%; branch 1 at q = (1/11, 1/11, 1/17), ×8, 9 cm⁻¹, 1.3 km/s, 25 ps, 1.3%; branch 3 at q = (1/11, 1/11, 1/17), ×8, 19 cm⁻¹, 2.6 km/s, 6.2 ps, 1.3%. The modes nearest Γ also stand for the longer waves that the mesh misses, so their shares, and those of the lowest frequencies, depend on the mesh. The four-phonon rates are sampled at random, so the lifetime and share of a mode that is scattered mostly that way can be far off.", "It would be 25% higher without four-phonon scattering, the same with one isotope of each element, and the same by relaxation times, which treat every collision as resisting the flow. Tunnelling between modes gives 29% of it, or 0.12 W/(m K), which is left out of the shares of the heat above. Our own correction for the longest sound waves, which phono3py's mesh samples poorly, gives 6% of the conductivity. In grains of 100 nm, whose walls scatter every phonon, it is 0.38 W/(m K), or 90% as much. That includes 0.12 W/(m K) of tunnelling, which was calculated again with the walls' scattering added to the modes' widths. Of the heat in those grains, tunnelling aside, half is carried below 27 cm⁻¹ and nine tenths below 56, and the lowest three branches carry 80%. With tunnelling, the conductivity within such a grain is 0.37 W/(m K) along a, 0.37 along b and 0.40 along c. Tunnelling isn't calculated again for the mean values without four-phonon scattering and with one isotope of each element, but is held at 0.12 W/(m K).", "By the fitted force constants, the lowest optical mode at Γ is 59 cm⁻¹, moving the atoms mostly perpendicular to c, with 84% of its kinetic energy on Cs; and the lowest mode of the waves that double the cell, at M, is 8 cm⁻¹, moving the atoms mostly perpendicular to c, with 83% of its kinetic energy on Cs and 17% on Cl. Under 40 cm⁻¹ the fit can be off by tens of cm⁻¹, and can hide a weak instability. A mode can be low because its atoms are heavy, so these shares needn't show which atom is held most loosely.", "At 600 K its phonons are strongly damped. Heat then also shifts their frequencies, which is left out, and can change the value by a third or more.", "In its harmonic spectrum, by frozen waves, a mode at Γ or on the zone's boundary is too soft, beside the calculation's noise, to be sure of its frequency or that it's real."]}, "run_times": {"this_property": ["Drawing of randomly displaced supercells: 1 s on 4 vCPUs (Intel Xeon).", "r²SCAN+rVV10 single point, 88 runs: from 4 s (28 atoms, 2×2×2 k-mesh) to 15 s (35 atoms, 12 k-points) on 16 vCPUs, summing to 13 min.", "r²SCAN+rVV10 single point, 14 runs (21 atoms): from 10 s to 14 s (both of those: 2×2×2 k-mesh) on 4 vCPUs (AMD EPYC), summing to 2.9 min.", "r²SCAN DFPT permittivity and Born charges with their ground state (7 atoms, 54 k-points, further k-points of its own for the field's response): 17 s on 4 vCPUs (AMD EPYC).", "phono3py and FourPhonon, phonon Boltzmann transport with three-phonon scattering and randomly sampled four-phonon processes, after a fit of force constants to given forces (7 atoms, 2,057 three-phonon q-points): 2.6 min on 16 vCPUs (AMD EPYC).", "Together these used 4.3 vCPU-hours."]}}